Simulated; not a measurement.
{"formula": "NbTeO5", "space_group": "P1", "property": "effective masses", "method": {"name": "r²SCAN without spin–orbit coupling or phonons, as the bare bands' conductivity masses, averaged over each edge's carriers at 300 K", "program": "The DFT code and BoltzTraP2 26.3.1", "known_error": "In our tests against HSE06 with spin–orbit coupling, r²SCAN's mean masses were 8% off for the electrons of 12 semiconductors and 13% off for the holes of nine, which were mostly too light."}, "notes": ["A carrier's mass is the harmonic mean over directions.", "The distance to the next band is the least at one k-point, among the states within 0.1 eV of the edge.", "Spin–orbit coupling on its heavy atoms can change the masses markedly.", "Coordinates of k are in the reciprocal axes of the conventional cell.", "The remaining notes are on the crystal's structure and ground state.", "The gap in r²SCAN is typically 20 to 30% too narrow, by our tests."], "structure": {"cell": {"a": 4.837, "b": 5.537, "c": 7.331, "alpha": 69.87, "beta": 73.61, "gamma": 76.8}, "sites": [["Nb", "1a", 0, 0, 0], ["Nb", "1a", 0.0194, 0.0075, 0.5024], ["Te", "1a", 0.5005, 0.5027, 0.2805], ["Te", "1a", 0.5428, 0.4805, 0.784], ["O", "1a", 0.0648, 0.9125, 0.2602], ["O", "1a", 0.2626, 0.2513, 0.8922], ["O", "1a", 0.2608, 0.7382, 0.8943], ["O", "1a", 0.3641, 0.0966, 0.4778], ["O", "1a", 0.408, 0.6025, 0.5414], ["O", "1a", 0.6756, 0.3312, 0.0331], ["O", "1a", 0.6836, 0.7993, 0.1109], ["O", "1a", 0.8244, 0.7069, 0.6806], ["O", "1a", 0.8278, 0.1801, 0.7341], ["O", "1a", 0.8626, 0.3413, 0.3475]], "relaxed_in": "r²SCAN", "starting_structure": "a calculated one from the Alexandria database"}, "values": {"electron_mass_mₑ": 1.2, "electron_masses_by_direction_mₑ": {"at 11° from b": 1.0, "at 16° from the normal to the ab plane": 1.3, "at 15° from a": 1.5}, "electron_density_of_states_mass_mₑ": 2.0, "effective_density_of_conduction_states_at_300_K_per_cm3": 6.9e+19, "conduction_bottom_at": "near k = (0.43, 0.37, 0.64)", "distance_to_the_next_conduction_band_eV": 0.57, "hole_mass_mₑ": 2.1, "hole_masses_by_direction_mₑ": {"at 20° from [1−1−1]": 0.94, "at 6° from [11−1]": 4.0, "at 23° from [101]": 9.4}, "hole_density_of_states_mass_mₑ": 4.4, "effective_density_of_valence_states_at_300_K_per_cm3": 2.3e+20, "valence_top_at": "near k = (0.43, 0.37, 0.64)", "distance_to_the_next_valence_band_eV": 0.43}, "ground_state": {"method": "r²SCAN", "program": "dft", "energy_above_hull_meV_per_atom": 51, "magnetic_order": "none"}, "run_times": {"this_property": ["r²SCAN single point with band energies, 5 runs (14 atoms, 60 k-points): from 14 s (bands at 268 k-points) to 20 s (bands at 263 k-points) on 16 vCPUs (AMD EPYC), summing to 86 s.", "r²SCAN single point with band energies (14 atoms, 60 k-points, bands at 2 k-points): 14 s on 4 vCPUs (AMD EPYC).", "BoltzTraP2, band interpolation and Boltzmann transport (14 atoms, 3 bands, 673 irreducible k-points): 13 s on 4 vCPUs (AMD EPYC).", "Together these used 25 vCPU-minutes."]}}